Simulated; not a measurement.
{"formula": "ScTiRuIr", "space_group": "F-43m", "property": "Mössbauer parameters", "of": {"nucleus": "99Ru"}, "method": {"name": "r²SCAN", "program": "dft", "known_error": "In our tests its isomer shifts missed 11 measured ones by 0.06 mm/s on average, of a range of 1.9."}, "notes": ["The parameters are for atoms at rest. Velocities are for the γ ray of 89.4 keV.", "The isomer shift is against Ru metal, from the density at the nucleus by a straight line that is fitted to the measured shifts of 11 sites. Four of those are complex ions, which we calculated in salts of our own choice.", "The values leave out spin–orbit coupling."], "structure": {"cell": {"a": 6.273}, "sites": [["Sc", "4a", 0, 0, 0], ["Ti", "4b", 0.5, 0.5, 0.5], ["Ru", "4c", 0.25, 0.25, 0.25], ["Ir", "4d", 0.75, 0.75, 0.75]], "relaxed_in": "r²SCAN", "starting_structure": "a calculated one from the Alexandria database"}, "values": {"sites": {"Ru": {"isomer_shift_mm_per_s": -0.14, "quadrupole_coupling_mm_per_s": 0}}}, "ground_state": {"method": "r²SCAN", "program": "dft", "energy_above_hull_meV_per_atom": 48, "magnetic_order": "none"}, "notes_on_the_results": {"notes": ["By Löwdin's projections, Ru's d orbitals hold 7.50 electrons. These counts move charge from anions to cations, so they compare only between sites with like neighbours, and to about 0.03 electron."]}, "run_times": {"this_property": ["r²SCAN single point with electric field gradients, 2 runs (4 atoms): 15 s (19×19×19 k-mesh) and 24 s (25×25×25 k-mesh) on 4 vCPUs (AMD EPYC).", "r²SCAN single point (4 atoms, 15×15×15 k-mesh): 12 s on 4 vCPUs (AMD EPYC).", "Together these used 3.4 vCPU-minutes."]}}